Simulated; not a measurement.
{"material": "amorphous Al₆₃Si₃₂B₅ oxynitride with 33% N", "nominal_atomic_percent": {"Al": 25.98, "B": 2.06, "N": 19.39, "O": 39.37, "Si": 13.2}, "how_its_cells_were_made": "The learned potential PET-MAD-S 1.6 cooled 6 melts of about 98 atoms (starting temperature 3900 to 4500 K) at 110 to 120 K/ps, with its pressure corrected to DFT's, to 45% of their starting temperature, and then to 300 K in a few ps. VASP, in r²SCAN+rVV10 without spin, then relaxed each glass's atoms and volume at 0 K. Springs kept the hot anions from pairing. So fast a quench leaves more disorder than a real glass has, and the composition may really crystallise or unmix.", "cell": "Number 2 of 6. One cell's values scatter about the glass's.", "atoms_in_the_cell": {"Al": 25, "B": 2, "N": 19, "O": 38, "Si": 13}, "structure": {"method": "A learned potential's quench, last relaxed in r²SCAN+rVV10 by our DFT code.", "cubic_cell_side_angstrom": 10.096, "positions_angstrom": {"Al": [[9.13, 3.74, 7.76], [8.7, 8.38, 8.71], [6.1, 2.81, 7.57], [9.66, 0.38, 3.76], [3.37, 9.55, 9.25], [1.78, 0.84, 1.38], [4.66, 1.61, 2.86], [3.5, 6.3, 6.3], [0.42, 3.05, 0.49], [0.5, 9.32, 6.27], [5.29, 0.41, 6.13], [8.44, 0.88, 6.88], [4.53, 5.94, 9.65], [9.67, 5.84, 0.41], [2.09, 7.66, 0.95], [6.25, 6.08, 6.66], [8.11, 8.48, 4.83], [9.42, 3.58, 5.09], [9.54, 5.67, 3.27], [8.56, 3.17, 2.48], [3.89, 2.66, 10.0], [1.65, 1.41, 8.29], [5.65, 4.42, 1.99], [7.11, 2.48, 0.11], [9.17, 0.56, 0.15]], "B": [[2.96, 3.48, 1.91], [5.2, 6.51, 4.04]], "N": [[2.08, 2.72, 1.09], [5.53, 0.07, 2.3], [1.36, 9.35, 4.52], [4.99, 6.66, 7.96], [9.76, 7.09, 4.62], [3.45, 4.28, 5.41], [8.65, 6.61, 1.84], [6.0, 5.58, 0.61], [10.04, 7.72, 7.37], [5.02, 9.06, 9.74], [4.35, 3.08, 1.68], [9.04, 9.9, 5.54], [6.1, 4.25, 6.38], [5.47, 5.18, 3.65], [2.45, 6.63, 4.66], [9.36, 4.93, 6.5], [2.09, 5.86, 7.5], [0.9, 7.57, 2.36], [4.23, 10.06, 4.67]], "O": [[2.27, 1.82, 5.08], [2.87, 0.92, 2.81], [4.71, 9.31, 7.25], [6.72, 1.28, 6.82], [6.95, 3.24, 1.75], [8.92, 0.1, 8.42], [3.38, 6.65, 0.6], [8.41, 4.42, 3.78], [0.9, 6.78, 9.81], [0.62, 1.4, 9.67], [6.98, 8.23, 1.0], [8.33, 6.5, 9.47], [3.39, 4.28, 9.22], [6.51, 9.24, 4.83], [5.04, 6.72, 5.43], [5.3, 2.55, 4.23], [7.76, 3.17, 8.65], [2.34, 9.4, 0.65], [0.48, 4.14, 9.04], [3.19, 1.22, 9.13], [9.89, 4.45, 1.52], [2.03, 3.03, 7.41], [9.26, 2.14, 3.8], [7.24, 0.64, 0.32], [7.69, 7.0, 5.98], [2.71, 4.57, 2.71], [8.92, 2.31, 0.83], [2.44, 8.33, 8.39], [0.2, 0.44, 2.03], [0.75, 4.49, 4.26], [7.09, 8.37, 8.1], [9.38, 8.84, 0.36], [4.39, 2.02, 6.74], [1.51, 0.28, 7.1], [9.35, 2.41, 6.59], [8.64, 9.05, 3.1], [5.15, 7.63, 3.24], [5.52, 2.59, 9.29]], "Si": [[1.36, 7.19, 8.24], [9.3, 6.53, 6.2], [2.31, 4.98, 4.22], [5.5, 8.33, 8.26], [5.27, 4.03, 4.91], [7.26, 6.66, 0.74], [2.03, 4.45, 8.33], [6.1, 9.59, 0.81], [3.1, 2.74, 6.1], [1.24, 7.68, 4.05], [2.65, 0.37, 4.35], [9.4, 8.2, 1.91], [5.33, 9.2, 3.69]]}}, "density": {"method": "The volume that VASP's r²SCAN+rVV10 gave after the learned potential's quench.", "known_error": "It was 4% from the measured density (root mean square) in 45 oxide glasses and dense films.", "g_per_cm3": 3.12}, "thermal_conductivity": {"method": "Calculated by the harmonic theory of Allen and Feldman, in r²SCAN+rVV10 without spin, by our plane-wave PAW DFT code. That relaxed the cell's atoms again at its volume, to 0.003 eV/Å, and found its force constants by perturbation theory, at 500 eV and Γ. They were interpolated to 4×4×4 wavevectors, with the long-ranged forces of the Born charges. A mode's diffusivity sums its couplings to the others by the heat flux, and we gave that sum's delta function a Gaussian's standard deviation of 1.7 meV, which is four spacings of the lower half of the modes. The modes have Bose–Einstein statistics, and the structure is frozen at every temperature. Anharmonicity, the long free paths of sound waves, any electrons' heat and a film's interfaces are left out.", "known_error": "It usually reads low, and it failed its check on films. For about 55 bulk oxide glasses at room temperature, it gave a median 0.8 of the measured value, and 0.65 to 1.1 for eight in ten. About a quarter of those were measured as diffusivities, which we multiplied by our own heat capacities. For 19 oxide and nitride films the median was 0.8 too, but that range was 0.5 to 1.6, and it predicted the changes between one laboratory's films no better than assuming none. In–Zn and In–Ga–Zn oxides read 0.45 to 0.75, and no oxide of Hf or Zr could be checked. Other temperatures are nearly unchecked, and the cold values can be much lower still, as Si₃N₄'s was at 100 K.", "cautions": ["Some of these results are doubtful; see the notes after them."], "at_300_k_w_per_m_k": 1.48, "along_x_y_and_z_at_300_k_w_per_m_k": [1.36, 1.51, 1.59], "by_temperature_w_per_m_k": {"100 K": 0.567, "150 K": 0.903, "200 K": 1.16, "250 K": 1.35, "300 K": 1.48, "400 K": 1.66, "500 K": 1.77, "600 K": 1.83}, "notes_on_the_results": {"cautions": ["In this cell, halving or doubling the Gaussian changes the value at 100 K by 11%."]}}, "dielectric_response": {"method": "Perturbation theory in r²SCAN+rVV10 by our DFT code, on a shifted 2×2×2 mesh, with the ions' part from the harmonic modes at Γ. One soft mode can dominate that part in a cell.", "known_error": "These weren't themselves checked against measurements. In 356 oxide cells both constants were a median 2% above those of a method in VASP, whose static constant erred by about 25% against measured oxides. That one was 1.6 to 1.8 times too high for five of nine films with much La or Zr, and only 0.4 to 0.6 of the four highest measured constants, those of Nb₂O₅, SrTa₂O₆, LaLuO₃ and a bismuth borate.", "electronic_dielectric_constant": 3.25, "static_dielectric_constant": 10.2, "mean_born_charges_e": {"Al": 2.85, "B": 2.1, "N": -2.24, "O": -1.95, "Si": 3.16}}, "run_times": ["r²SCAN+rVV10 relaxation, perturbation theory with a field and Allen–Feldman sums in our DFT code (97 atoms): 342 s on 16 vCPUs (AMD EPYC)."]}